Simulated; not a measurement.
{"formula": "BiMn2I8", "space_group": "C2/m", "property": "magnetic ground state among collinear orders", "method": {"name": "r²SCAN+U+rVV10 (U = 1.7 eV on Mn)", "program": "dft", "known_error": "On oxides and halides with a U in our tests, it told rightly whether a magnet has a net moment or is an antiferromagnet in 158 of 184, missed measured ordered moments by 0.3 μB on average, and gave an order to 10 of 11 that really have none. Its competing phases and elements may have used any of our builds. Put on one zero, their energies agreed within 0.13 meV per atom in nine of ten, but about one magnetic run in fifty ended in another state."}, "notes": ["The moments are spins alone, and a site's is that within a sphere whose radius is about 0.4 of its atom's shortest bond.", "A label such as I2 counts that element's sites, in the structure's order.", "The values with spin–orbit coupling rest on a further run, with no atom moved and the spins started along c. All the others leave it out.", "In our tests on five chlorides and bromides, the gap in r²SCAN with a U was up to 1.5 eV too narrow.", "With spin–orbit coupling a gap in r²SCAN+U+rVV10 is usually too narrow, so it needn't be nearer the real one than the gap without."], "caution": "Some of these results are doubtful; see the notes after them.", "values": {"magnetic_order": "antiferromagnetic", "kind_of_order_is_decided_in_this_method": true, "net_moment_μB_per_formula_unit": 0.0, "site_moments_μB": {"Mn": [4.46, -4.46], "I2": [0.21, -0.21]}, "with_spin_orbit": {"sizes_of_spin_moments_μB": {"Mn": 4.46, "I": {"from": 0.01, "to": 0.2}}}, "without_it_on_the_same_k_points": {"sizes_of_spin_moments_μB": {"Mn": 4.46, "I": {"from": 0.01, "to": 0.21}}}, "list_of_orders": [{"order": "the ground state's order (spins opposed in all of the Mn–Mn pairs at 5.38 Å, none at 6.29 Å and all at 7.04 Å)", "energy_meV_per_magnetic_atom": -6.2}, {"order": "spins opposed in none of the Mn–Mn pairs at 5.38 Å, half at 6.29 Å and all at 7.04 Å", "energy_meV_per_magnetic_atom": -5.9}, {"order": "spins opposed in all of the Mn–Mn pairs at 5.38 Å, all at 6.29 Å and all at 7.04 Å", "energy_meV_per_magnetic_atom": -5.7}, {"order": "spins opposed in none of the Mn–Mn pairs at 5.38 Å, all at 6.29 Å and none at 7.04 Å", "energy_meV_per_magnetic_atom": -0.5}, {"order": "parallel spins", "energy_meV_per_magnetic_atom": 0}]}, "structure": {"cell": {"a": 12.156, "b": 11.495, "c": 7.001, "beta": 99.95}, "sites": [["Bi", "2a", 0, 0, 0], ["Mn", "4i", 0.2199, 0, 0.6655], ["I", "4i", 0.2275, 0, 0.2811], ["I", "4i", 0.4423, 0, 0.7736], ["I", "8j", 0.1074, 0.1865, 0.7746]], "relaxed_in": "r²SCAN+U+rVV10 (U = 1.7 eV on Mn)", "starting_structure": "a calculated one from the Alexandria database"}, "ground_state": {"method": "r²SCAN+U+rVV10", "program": "dft", "energy_above_hull_meV_per_atom": 115}, "notes_on_the_results": {"notes": ["By their coarse meshes of k-points, the list's energies can be several meV off.", "Spins are opposed in all of the Mn–Mn pairs at 5.45 Å and in none at 6.29 Å.", "This is the lowest state found from 17 collinear starts. The list's distances and energies, per Mn, are from rougher runs with fewer k-points, on the structure relaxed from parallel spins. With the two compared states relaxed and with the full k-points, this state lies 6.1 meV per Mn below parallel spins. The list leaves out further states, from +0.7 up.", "The ground state's band edges weren't searched for again with spin–orbit coupling, so its gap with that may be too wide."]}}